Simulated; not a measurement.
{"formula": "Ta2RuB2", "space_group": "P4/mbm", "property": "Bader charges", "method": {"name": "r²SCAN, with Bader's analysis of the density", "program": "our DFT code", "known_error": "In our tests on over 100 crystals, our DFT code's and VASP's mean charges of an element differed by 0.01 e in the median, and by about 0.3 e at most, in perchlorates, where our DFT code's match a calculation with all the electrons."}, "notes": ["A Bader charge is not an oxidation state: in a salt it's usually smaller, and in an alloy it also counts how the atoms share the space.", "Our own script averages the atoms' charges, and gives any maximum of the density on a bond between two like atoms of a non-metal or metalloid to those atoms.", "Electrons between the atoms, as in an electride, count as an atom's unless the density has a maximum there.", "The values leave out spin–orbit coupling."], "caution": "The crystal's structure or ground state is in some doubt; see the notes after the results.", "values": {"mean_charges_e": {"Ta": 1.48, "Ru": -0.72, "B": -1.13}, "mean_basin_volumes_Å3": {"Ta": 12.0, "Ru": 15.5, "B": 9.7}}, "structure": {"cell": {"a": 5.833, "c": 3.459}, "sites": [["Ta", "4g", 0.1763, 0.6763, 0], ["Ru", "2b", 0, 0, 0.5], ["B", "4h", 0.3852, 0.8852, 0.5]], "relaxed_in": "r²SCAN", "starting_structure": "a calculated one from the Open Quantum Materials Database"}, "ground_state": {"method": "r²SCAN", "program": "our DFT code", "energy_above_hull_meV_per_atom": 38, "magnetic_order": "none"}, "notes_on_the_results": {"notes": ["The remaining notes are on the crystal's structure and ground state.", "Another structure of this formula, one built by analogy with a form of Ta₂OsB₂, in space group P4/mnc, lies 8 meV per atom below the crystal."]}, "run_times": {"this_property": ["Our DFT code, r²SCAN single point with Bader charges (10 atoms, 720 k-points): 49 s on 4 vCPUs (Intel Xeon)."]}}